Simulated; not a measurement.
{"formula": "Sc2ZrCo2", "space_group": "P4/mbm", "property": "magnetocrystalline anisotropy and orbital moments", "method": {"name": "r²SCAN with spin–orbit coupling, in the projected form, by second variation, summed by tetrahedra", "program": "dft", "known_error": "On 20 ferromagnetic metals in our tests, given their measured structures and orders, it had the measured easy direction for 16 and the anisotropy constant within a factor of two for 10, but another order can reverse its sign. r²SCAN has no unique form for spins that can tilt. On 60 random magnets with small cells, in the DFT code but with smearing, older PAW data and coarser k-meshes, the spin–orbit part in its multicollinear form, which we trust less, differed from the projected form's by a median of 21%, and had the other sign for 6. In the projected form, second variation came within 10% of self-consistent runs for 56 of the 58 of those that had both."}, "notes": ["The anisotropy is for 0 K, and includes the dipolar energy. We haven't tested the orbital moments against measurements.", "The remaining notes are on the crystal's structure and ground state.", "r²SCAN puts the magnetic metals Cr, Fe and Co too low in energy beside many of their compounds, so one that has been made can seem unstable, most of all where that element is among its competing phases.", "r²SCAN can give a metal moments that are too large, or that the real one lacks, and can choose the wrong order."], "caution": "The crystal's structure or ground state is in some doubt; see the notes after the results.", "structure": {"cell": {"a": 6.487, "c": 4.268}, "sites": [["Sc", "4g", 0.1745, 0.6745, 0], ["Zr", "2b", 0, 0, 0.5], ["Co", "4h", 0.3815, 0.8815, 0.5]], "relaxed_in": "r²SCAN", "starting_structure": "a calculated one from the Alexandria database"}, "values": {"anisotropy_constant_MJ_per_m3": 0.13, "anisotropy_energy_meV_per_magnetic_atom": 0.036, "easy_axis": "[1 −1 0]", "hard_axis": "[110]", "direction_is_clear_of_the_k_point_error": true, "orbital_moments_μB": {"spins along [1 −1 0]": {"Sc": -0.005, "Co": 0.05}, "spins along c": {"Sc": 0.0, "Co": 0.045}}}, "ground_state": {"method": "r²SCAN", "program": "dft", "energy_above_hull_meV_per_atom": 153, "magnetic_order": "antiferromagnetic", "kind_of_order_is_decided_in_this_method": false}, "notes_on_the_results": {"notes": ["In the calculated order, spins are parallel out to 2.17 Å, and opposed in half of the Co–Co pairs at 3.67 Å and in none at 4.27 Å. The real crystal's pattern can be another.", "Spin–orbit coupling is added to the collinear state by second variation. In r²SCAN the spin moments within atomic spheres are Sc ±0.19 and ±0.03; Co ±1.05 and ±1.01 μB.", "The easiest direction is [1 −1 0]. Spins along c cost 0.0361 meV per magnetic atom more, and along [110], the hardest, 0.0401. The barrier between the first two is K = 0.129 MJ/m³, to within about 0.013 from the k-points and how they are summed. The order has less symmetry than the crystal, and these directions are for one of its domains.", "In meV per magnetic atom, the energy along c less that along [1 −1 0] is made of +0.0305 from spin–orbit coupling in second variation with smearing, +0.0034 from removing the smearing and +0.0022 from the dipolar fields between the atoms (without a sample's shape). Half the change in each element's spin–orbit energy is Sc +0.0099, Zr +0.0067, Co +0.0130. That splits what two elements cause together equally between them, and would add up to the first part if second order were exact.", "Orbital moments are means over a site's atoms, projected on orthogonalised (Löwdin) atomic orbitals, in second variation, and positive where parallel to the atom's spin.", "The dipolar part is summed over the spin density of the run without spin–orbit coupling. It leaves out each atom's field on itself, taking an atom to be all the points that lie nearest to it. With touching spheres as the atoms, it would be +0.0029 meV per magnetic atom, in place of +0.0022.", "In its projected form, r²SCAN sees the spin density only along the direction that is being tested, so a tilt of the spins away from that direction has no exchange field.", "The finest k-mesh has 864 points. The directions' energies are summed on it by tetrahedra, which have no smearing but converge more slowly with the k-mesh. The density, the spin and orbital moments and the elements' shares have a Gaussian smearing of 0.1 eV. The PAW data and the cutoff, of 561 eV, are the defaults of the DFT code.", "The remaining notes are on the crystal's structure and ground state.", "In its magnetic order, a distortion strains the crystal by up to 1.1%, which is averaged out in the structure that is given."]}, "run_times": {"this_property": ["r²SCAN single point (20 atoms, 108 k-points, spin-polarised): 53 s on 8 vCPUs (Intel Xeon).", "NumPy and SciPy, dipolar sum over the spin density: 12 s on 8 vCPUs (Intel Xeon).", "r²SCAN single point with force-theorem magnetic anisotropy, continued from the converged state (20 atoms, 108 k-points, 864-point k-mesh for the non-self-consistent bands, spin-polarised): 8.3 min on 8 vCPUs (Intel Xeon).", "Together these used 75 vCPU-minutes."]}}